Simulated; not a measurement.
{"subject": "InGaZnO₄ with Al on 4% of the Ga sites (4.9×10²⁰ cm⁻³)", "series": ["Dopants on 4% of the Ga sites of InGaZnO₄ (4.9×10²⁰ cm⁻³)", "Al on Ga in InGaZnO₄"], "host": {"name": "InGaZnO₄", "space_group": "R3m", "conventional_vectors_ang": {"a": [-1.655, 2.867, 0.0], "b": [3.311, 0.0, 0.0], "c": [0.0, 0.0, -25.765]}, "about": "Its lattice was relaxed beforehand in our DFT code, with r²SCAN. It's a crystal with its Ga and Zn in separate layers. Real IGZO has those mixed, and in transistors is mostly amorphous.", "conduction_edge_at": "Γ", "valence_edge_at": "0.33 of the way from Γ to Z"}, "cell": {"about": "One neutral dopant in a periodic cell with the undoped lattice, so the dopants form an ordered array, all of them substitutional, with no pairs, clusters or compensating defects. It doesn't show whether so much can be dissolved, or how much of it would be active in a real sample. In particular, one neutral dopant can't form a negative DX centre by taking another's electron.", "formula": "Zn25In25Ga24O100Al", "nearest_dopants_apart_ang": 12.8, "vectors_ang": [[0.0, -9.557, -8.588], [8.277, -4.779, 8.588], [-8.277, -4.779, 8.588]]}, "structure": {"method": "r²SCAN in VASP 6.6.1 (our patched build), on a k-mesh of 3×3×3, through Γ, with our own optimiser. PBEsol first relaxed 6 starts with no symmetry in a cell of 63 atoms: the dopant on its site, with its neighbours moved out or in, with a bond broken in either of two ways, and shaken. r²SCAN then relaxed the lowest few there, each with the symmetry that it nearly had, and the best once more with no symmetry and a bond stretched. The lowest, and up to three others that might be lower at this concentration, were then relaxed in this cell. A form with less symmetry is taken only if it's lower by about 0.03 eV. In r²SCAN, a dopant whose valence differs from the replaced atom's began with a moment, and unless one is given lost it, or was lower without it. A hybrid's own relaxation, which wasn't run, might trap a carrier that this leaves free.", "site": "Ga site, beside 5 O", "point_group": "3m", "keeps_the_site's_symmetry": true, "dopant's_move_ang": 0.01, "bonds_ang": ["O 1.838", "O 1.838", "O 1.838", "O 1.900", "O 1.915"], "the_replaced_atom's_bonds_ang": ["O 1.911", "O 1.911", "O 1.911", "O 1.954", "O 1.971"], "atoms_near_the_dopant_ang": ["Al 0.000 0.000 0.000", "O -1.591 0.919 -0.015", "O 1.591 0.919 -0.015", "O 0.000 -1.838 -0.015", "O 0.000 0.000 1.900", "O 0.000 0.000 -1.915", "Zn -1.634 0.944 -2.546", "Zn 1.634 0.944 -2.546", "Zn 0.000 -1.887 -2.546", "Ga 3.287 0.003 -0.012", "Ga 1.641 -2.849 -0.012", "Ga 1.646 2.845 -0.012", "Ga -1.646 2.845 -0.012", "Ga -3.288 0.003 -0.012", "Ga -1.641 -2.849 -0.012", "In -1.648 0.951 3.001", "In 1.648 0.951 3.001", "In 0.000 -1.902 3.001", "O -3.307 -1.909 -0.030", "O 3.307 -1.909 -0.030", "O 0.000 3.818 -0.030", "O 3.307 0.003 1.939", "O -3.307 0.003 1.939", "O -1.651 -2.865 1.939", "O 1.651 -2.865 1.939", "O 1.656 2.862 1.939", "O -1.656 2.862 1.939", "O 3.298 0.006 -1.979", "O -3.298 0.006 -1.979", "O -1.644 -2.859 -1.979", "O 1.644 -2.859 -1.979", "O 1.654 2.853 -1.979", "O -1.654 2.853 -1.979"]}, "lattice_strain": {"method": "r²SCAN in VASP 6.6.1 (our patched build): the doped cell's stress, less the undoped cell's and corrected for the plane waves' cutoff and the forces left on its atoms, over the host's stiffness. This is the strain that would free the cell, to first order, averaged over the dopant's orientations. It includes the free carriers' own effect. The bands below are at the undoped lattice, and the gap's further change is the undoped host's under this strain, in r²SCAN.", "known_error": "Against measured lattices, for 17 dopants in Si, Ge, diamond, GaAs, GaSb and two oxides, the median error in the strain over the dopants' density was 0.25 Å³, or 9%, with every sign right, which passed our check. In those oxides, Nb's in SrTiO₃ was 1% too large, and Sn's in In₂O₃ 37% too small. It has no layered host.", "mean_linear_strain_percent": -0.059, "by_axis_percent": {"across c": -0.077, "along c": -0.025}, "linear_strain_over_the_dopants'_density_ang3": -1.21, "gap's_further_change_eV": 0.006}, "bands": {"method": "Each method is a self-consistent run in VASP 6.6.1 (our patched build) on the structure above, with a Gaussian smearing of 0.08 eV and no spin–orbit coupling. Our own script unfolds its orbitals by projecting them on the host's Bloch states. A doped cell's band edge is where most of the weight of the host's edge state has gone, so the dopant's own states may lie in the gap beyond it. Where the dopant splits degenerate states, an edge or valley is the mean of those that fold onto one k-point of the cell. Changes are from the same cell with no dopant, and an edge's own shift is against the mean potential at the cores of the host's atoms beyond the dopant's neighbours. A share on an atom is that of the weight within all the atoms' spheres. Carriers count as free where over half of their orbital (or 35%, if that gives a whole number of them) lies on the host's few states nearest the edge, or nearly all on its nearest dozen, and the edge itself holds some. Two filled orbitals that share one such state evenly count as one. The plane waves reach 430 eV, with the PAW files Al_GW, Ga_d_GW, In_d_GW, O_GW and Zn_GW. The array folds host states near the conduction edge onto each other, and the dopant's self-consistent potential mixes them. The scattering potential is the root-mean-square matrix element between those that first become nearly level, about 0.80 eV from the edge and 0.50 Å⁻¹ apart, times the cell's volume. Where a second band is nearly level at the same wavevector, the mean includes the element with it too, which may be zero by symmetry. In the Born approximation the rate of scattering between them goes as its square. It isn't a mobility, and says nothing of scattering between other states. It's left out where the dopant mixes them strongly with further levels.", "known_error": "For 11 isovalent dopants in tetrahedral hosts and In₂O₃, HSE06's change of gap, with the lattice free, always had the measured sign, and a median error of 0.02 eV, or 18% (15 to 34% in the meta-GGAs). It missed our check on the differences between one host's dopants. In our tests on F in ZnO and Al in Si, a cutoff of 620 eV with finer grids moved the meta-GGAs' change of gap, Fermi level and mass by at most 1%. For Al in 54 atoms of Si, a finer k-mesh moved HSE06's by 3%, 1% and under 1%. The array's shape matters. For 147 dopants in two shapes of cell, scaled to one concentration, r²SCAN's change of gap differed by a median of 0.012 eV (28% of it), and for one in ten by over 0.04 eV, or more than its own size. ", "r²SCAN, a meta-GGA": {"k_mesh": "3×3×3, through Γ", "spin": "It was run without spin.", "outcome": "It gives no free carriers.", "undoped_gap_eV": 1.749, "gap_change_eV": 0.021, "conduction_edge": {"shift_eV": 0.017, "weight_kept_percent": 100, "on_the_dopant_percent": 0.3}, "valence_edge": {"shift_eV": -0.004, "weight_kept_percent": 100, "on_the_dopant_percent": 0.0}, "gap_between_the_cell's_filled_and_empty_bands_at_the_k_points_run_eV": 1.77, "conduction_band_at_the_level_that_one_electron_for_each_dopant_would_reach": {"slope_over_the_undoped_band's": 0.99, "with_only_the_seven_nearest_put_down_to_the_array": 0.99, "with_the_array's_own_slowing": 0.99, "weight_kept_percent": 100, "on_the_dopant_percent": 0.2, "on_the_replaced_atom_when_undoped_percent": 0.6}, "scattering_potential_for_electrons_eV_ang3": 34.0}, "TASK, a meta-GGA made for band gaps": {"k_mesh": "3×3×3, through Γ", "spin": "It was run without spin.", "outcome": "It gives no free carriers.", "undoped_gap_eV": 2.669, "gap_change_eV": 0.025, "conduction_edge": {"shift_eV": 0.017, "weight_kept_percent": 100, "on_the_dopant_percent": 0.3}, "valence_edge": {"shift_eV": -0.008, "weight_kept_percent": 100, "on_the_dopant_percent": 0.0}, "gap_between_the_cell's_filled_and_empty_bands_at_the_k_points_run_eV": 2.693, "conduction_band_at_the_level_that_one_electron_for_each_dopant_would_reach": {"slope_over_the_undoped_band's": 0.99, "with_only_the_seven_nearest_put_down_to_the_array": 0.99, "with_the_array's_own_slowing": 0.99, "weight_kept_percent": 100, "on_the_dopant_percent": 0.2, "on_the_replaced_atom_when_undoped_percent": 0.8}, "scattering_potential_for_electrons_eV_ang3": 39.0}, "LAK, a meta-GGA made for gaps and bonding": {"k_mesh": "3×3×3, through Γ", "spin": "It was run without spin.", "outcome": "It gives no free carriers.", "undoped_gap_eV": 1.98, "gap_change_eV": 0.02, "conduction_edge": {"shift_eV": 0.016, "weight_kept_percent": 100, "on_the_dopant_percent": 0.4}, "valence_edge": {"shift_eV": -0.004, "weight_kept_percent": 100, "on_the_dopant_percent": 0.0}, "gap_between_the_cell's_filled_and_empty_bands_at_the_k_points_run_eV": 1.999, "conduction_band_at_the_level_that_one_electron_for_each_dopant_would_reach": {"slope_over_the_undoped_band's": 0.99, "with_only_the_seven_nearest_put_down_to_the_array": 0.99, "with_the_array's_own_slowing": 0.99, "weight_kept_percent": 100, "on_the_dopant_percent": 0.2, "on_the_replaced_atom_when_undoped_percent": 0.7}, "scattering_potential_for_electrons_eV_ang3": 35.0}, "no_result": {"HSE06": "It wasn't run in this cell."}, "agreement": "The methods agree on the number of free carriers. At the undoped lattice the gap widens in r²SCAN, TASK and LAK."}, "run_times": ["PBEsol relaxation of a doped cell in VASP, 6 runs (63 atoms): 248 to 612 s each on 8 vCPUs (AMD EPYC).", "r²SCAN relaxation of a doped cell in VASP, 4 runs (63 to 175 atoms): 1,440 to 9,182 s each on 32 vCPUs (AMD EPYC).", "r²SCAN bands of the doped cell in VASP (175 atoms): 4,157 s on 32 vCPUs (AMD EPYC).", "r²SCAN bands of the undoped cell in VASP (175 atoms): 2,347 s on 32 vCPUs (AMD EPYC).", "TASK bands of the doped cell in VASP (175 atoms): 7,275 s on 32 vCPUs (AMD EPYC).", "TASK bands of the undoped cell in VASP (175 atoms): 14,621 s on 32 vCPUs (AMD EPYC).", "LAK bands of the doped cell in VASP (175 atoms): 4,363 s on 32 vCPUs (AMD EPYC).", "LAK bands of the undoped cell in VASP (175 atoms): 4,769 s on 32 vCPUs (AMD EPYC).", "r²SCAN stress of the doped cell in VASP (175 atoms): 9,239 s on 32 vCPUs (AMD EPYC).", "r²SCAN stress of the undoped cell in VASP (175 atoms): 6,287 s on 32 vCPUs (AMD EPYC)."]}